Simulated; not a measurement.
{"formula": "Sc2Te3", "space_group": "R-3m", "property": "orbital make-up of the electronic states", "method": {"name": "r²SCAN+rVV10, with Löwdin's projections of the states", "program": "our DFT code", "known_error": "In our tests on 61 crystals, our DFT code and VASP agreed within 0.05 eV on a centre and 1 point on a share nine times in ten, but another choice of orbitals often changes a share by 10 to 60% of itself, and typically moves a centre by 0.1 eV, or by 0.3 for an early metal's d and 0.7 for a metal's p."}, "notes": ["Our DFT code projects the states on free atoms' orbitals, made orthogonal by Löwdin's method, and our own script averages over energy, so counts and shares are approximate.", "A shell's centre is the mean energy of the middle 80% of its filled states, over all its element's atoms, and its marks are the means around their 10% and 90% points. Its count includes its share of the bonds, so a formally empty shell has one too.", "Energies are from the valence-band top, and states are counted down to −17 eV. A shell may have gaps between its marks, so its centre is a mean and needn't be a level. Weight in a distant band can pull a mark far out, and the centre too.", "The shares of the highest filled and the lowest empty state are means over any states that are degenerate with them. Those within 0.3 eV can differ, since a flatter band nearby can outweigh that state.", "The rest of the states lies in shells that aren't named, such as most elements' outer s, or in no orbital, as between the atoms. Most metals' empty p shells aren't projected on, so their neighbours' counts and shares take in part of that weight.", "The d shell of Sc is wide enough to take in part of the neighbours' states, so its weight in the filled states can be too high.", "These states are calculated without spin–orbit coupling, which would split Te 5p.", "The remaining notes are on the crystal's structure and ground state.", "Without spin–orbit coupling, a narrow gap in r²SCAN+rVV10 of a compound of Sb, Te, Hg or Tl can be too wide as well as too narrow.", "With spin–orbit coupling a gap in r²SCAN+rVV10 is usually too narrow, so it needn't be nearer the real one than the gap without."], "structure": {"cell": {"a": 4.123, "c": 30.527}, "sites": [["Sc", "6c", 0, 0, 0.3956], ["Te", "3a", 0, 0, 0], ["Te", "6c", 0, 0, 0.2209]], "relaxed_in": "r²SCAN+rVV10", "starting_structure": "a calculated one from the Alexandria database"}, "values": {"filled_shells": {"Sc 3d": {"electrons_per_atom": 1.7, "centre_eV": -2.24, "lower_mark_eV": null, "upper_mark_eV": -1.0}, "Te 5s": {"electrons_per_atom": 1.8, "centre_eV": -10.76, "lower_mark_eV": -11.8, "upper_mark_eV": -9.2}, "Te 5p": {"electrons_per_atom": 4.6, "centre_eV": -2.36, "lower_mark_eV": -4.2, "upper_mark_eV": -1.0}}, "shares_within_0.3_eV_of_the_valence_band_top_percent": {"Te 5p": 86, "Sc 3d": 12, "Te 5s": 1, "the rest": 1}, "shares_within_0.3_eV_of_the_conduction_band_bottom_percent": {"Sc 3d": 78, "Te 5p": 13, "Te 5s": 1, "the rest": 8}, "shares_of_the_highest_filled_state_percent": {"Te 5p": 93, "Sc 3d": 6, "the rest": 1}, "shares_of_the_lowest_empty_state_percent": {"Sc 3d": 80, "Te 5p": 11, "the rest": 8}}, "ground_state": {"method": "r²SCAN+rVV10", "program": "our DFT code", "energy_above_hull_meV_per_atom": 58, "magnetic_order": "none"}, "notes_on_the_results": {"notes": ["Part of Sc 3d lies far down, among the s bands, which pull its lower mark down to −6.9 eV, so that isn't given as a value.", "The remaining notes are on the crystal's structure and ground state.", "The crystal lies 58 meV per atom above another structure of this formula, a measured one (COD 9008008) in space group Fddd."]}, "run_times": {"this_property": ["Our DFT code, r²SCAN+rVV10 single point with density of states (5 atoms, 8×8×8 k-mesh, 16×16×16 k-mesh for the density of states): 15 s on 16 vCPUs (AMD EPYC)."]}}